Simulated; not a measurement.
{"title": "Selective deposition: binding and first reactions of AsH₃ [arsine] on Ge(100)-(2×1), with one H on each dimer atom", "notation": "A star marks what is bound to the surface.", "series": [{"series": "Selective deposition: AsH₃ [arsine] on each surface", "what_changes": "the surface"}, {"series": "Selective deposition: each precursor on Ge(100)-(2×1), with one H on each dimer atom", "what_changes": "the precursor"}], "method": {"slab": "The slab was cut from the bulk crystal, with 7 atomic layers and an H-capped back. The lowest 2 layers and their H are held. For this record DFT relaxed all but the 32 held atoms of the slab's 80 (Ge₅₆H₂₄), in a periodic cell of 11.31 by 11.31 Å at 90° (1.28 nm²) that is 27.5 Å high.", "dft": "Plane-wave PAW DFT, with a cutoff of 510 eV (around which the plane waves fade out), a 2×2 mesh of k-points shifted from Γ by 0.5 and 0.5 of a step, Gaussian smearing of 0.01 eV and a dipole correction. Each gas is one molecule in a box, at the same cutoff. Structures were converged on r²SCAN+rVV10's own forces, to 0.03 eV/Å unless a doubt says otherwise, by our optimiser, in which a learned potential only chooses the next point. Each energy is then a single point with a search for lower electronic states, magnetic ones included. The values in HSE06-D3(BJ), optB88-vdW, rev-vdW-DF2 and ωB97M-V are such single points on r²SCAN+rVV10's structures, and not those methods' own minima or saddles.", "search_for_poses": "Poses of the whole molecule were proposed by the learned potential PET-MAD-S 1.6.0 and another learned potential, from 208 starts and by brief heating. DFT relaxed 6 of the lowest. The bound state is the lowest that stayed whole, of those and of the reactions' own starts, and a lower one may exist.", "search_for_reactions": "The sorts of reaction were chosen by rule, from the molecule's groups and the face's sites. Each was searched with the potential PET-MAD (PET-MAD-S 1.6, learned from r²SCAN without spin), with D3(BJ) added, from many docked starts at a few sites of each kind and from the lowest poses, by climbing from half-made bonds and by driving them. A second search with a learned potential proposed further paths. DFT followed the likeliest paths of the likeliest sorts, going by their tops and by how firmly their products are held. A product is its own path's, and a lower one may lie at another site. A saddle has a negative curvature in DFT, and was followed down on both sides. No barrier was searched for between the gas, the bound state and a path's own start. A lower path, or another reaction altogether, may exist.", "warnings": "The optimiser's points go through the program's interface for dynamics, which can warn of a trajectory's energy whenever the search jumps to an unrelated structure. A real change of electronic state at a given structure shows against its single point, and is then listed as a doubt.", "states": "All of these are r²SCAN+rVV10's, unless a key names another method. An atom's number is its place in the cell, and a bonded neighbour is any atom within about 1.3 times the sum of the covalent radii, which at a saddle can be a mere contact. Energies count from the surface before the step, with any arriving gas far away. An imaginary wavenumber is from DFT's curvature along a direction that the optimiser's model gave, so its size is a lower limit. Bader's charges are left out where their basins were doubtful, and on a slab with covalent bonds between like atoms, where their signs can mislead. Löwdin's are on another scale, and are too positive by the electrons that their orbitals miss, as their mean shows. A slab's gap and edges are those of the whole thin slab at its k-points, surface states and underside included, so they aren't the material's own. Those points omit Γ, so they can overstate even the slab's gap, and serve only to compare states. Where a molecule has no bound empty level, its LUMO is a state of its box. The dipole is the whole cell's, and is positive where its positive end is on top. Lists of vibrations hold the other atoms still, and so can give a smaller imaginary one. Positions are those of the molecule and the atoms that hold it, with the vacuum along +z."}, "known_errors": ["This method's transition states missed our check against measurements: r²SCAN+rVV10 put 18 of 19, mostly of small molecules on silicon and metals, lower against the gas than experiments do, and was off by 0.38 eV on average (76% of their mean size, or 3.7 decades in a rate at 250 °C), and rev-vdW-DF2 by 0.30 eV (59%). A second check judged r²SCAN+rVV10's mean errors by pass marks that we fixed beforehand. Its measurements are mostly of small molecules, and its desorptions mostly of weakly bound ones, near 200 K. The 55 free-energy barriers to desorption from metals were 22% off, mostly too high, which passes, but is no better than guessing one value for all (rev-vdW-DF2 was 30% off, mostly too low, and misses). Without Au and Ag r²SCAN+rVV10's error is 32%, which would miss. The 31 on bare oxides and graphite were 18% off, which passes (rev-vdW-DF2 was 29% off, and misses). The 20 prefactors of desorption were 1.5 decades off, mostly too high, which only just passes, but is no better than guessing one value for all. The 16 free-energy barriers to a first reaction on metals were 26% off, mostly too low, which misses (rev-vdW-DF2 was 26% off, mostly too low, and misses). The 14 free-energy barriers to a layer's decomposition on metals were 51% off, mostly too high, which misses, and is no better than guessing one value for all (rev-vdW-DF2 was 50% off, and misses). The worst was four times too high, in a perfect layer that left its fragments no free site, and 3 more layers gave no value. The 10 chances that a precursor reacts at a collision were 4.2 decades off, too high in 8, which misses, and is no better than guessing one value for all (rev-vdW-DF2 was 4.0 decades off, too high in 8, and misses). About half of those references are our estimates from the dose that saturates a face, whereas the calculation is for its best site. The 12 chances that H₂ or CH₄ reacts at a collision with a metal were 1.6 decades off, too high in 12, which passes (rev-vdW-DF2 was 1.0 decades off, too high in 10, and passes). The 43 full layers' densities were 27% off, which misses. On metals the outcome was right for 42 of 43 molecules that react on heating, and 18 of 27 that leave whole, which misses. Another 5 of its slowest cases hadn't ended. No rate was checked for a precursor of Mo, Ru or Hf, on a native oxide, or for any precursor on a layer.", "In r²SCAN+rVV10, 39 bound states moved by 0.02 eV on average (1% of the binding), and by 0.2 eV at most. The tops of 34 fastest reactions moved by 0.11 eV (11% of the barrier): four were lower by 0.1 to 0.5 eV, and three were higher, the worst by 0.8 and 1.2 eV. Once a slower reaction's top fell by 0.5 eV, which made it the fastest. Both searches share their potentials and their rules for sites, so they can miss the same path.", "Outside the rates, energies are electronic ones, extrapolated to no smearing, with no zero-point, thermal or entropy terms and no spin–orbit coupling. They hold for this slab and coverage, and the slab's size wasn't varied for this case.", "The face is one ideal slab, without steps, defects or impurities other than any that its description names, and it carries one such molecule in each cell.", "These are calculated steps on ideal slabs, and no forecast of whether or where a film grows, even where the methods agree. A rule that we built on such steps called 22 of 50 published cases of selective deposition rightly (44%), where always saying “no selectivity” gets 25.", "Our H-terminated Ge(100) is taken to keep all its H, but a dimer's loss of H₂ costs only 1.3 eV on average in r²SCAN+rVV10. So a hot face has some bare dimers, whose reactions are left out, and can outweigh those that are given."], "binding": {"value": {"quantity": "adsorption energy, which is negative where it binds. With its sign turned it's the barrier to desorption, if none lies in the way of adsorption", "eV": {"r²SCAN+rVV10": -0.22, "HSE06-D3(BJ)": -0.36, "optB88-vdW": -0.26, "rev-vdW-DF2": -0.19, "ωB97M-V": -0.31}, "agreement": "The slab's 5 methods with dispersion agree on the sign, and span 0.17 eV, or 77% of r²SCAN+rVV10's value."}, "relaxed_poses_above_the_lowest_in_r²SCAN+rVV10_eV": "0.00, 0.00, 0.01, 0.02, 0.02, 0.02. These are the relaxations' own energies, before any search for a lower magnetic state.", "held_by": "no bond or hydrogen bond, going by distances", "shortest_distances_Å": {"its As to the face's H": 2.96}, "states": {"the surface alone": {"bonded_neighbours_Å": {"H77": "Ge53 1.54", "H80": "Ge56 1.54"}, "loewdin_charges_e": {"H77": -0.02, "H80": -0.02, "mean of all atoms": 0.03}, "gap_eV": {"r²SCAN+rVV10": 1.39, "HSE06-D3(BJ)": 1.79}, "band_edges_from_the_vacuum_eV": {"r²SCAN+rVV10": {"highest_filled": -4.93, "lowest_empty": -3.54}, "HSE06-D3(BJ)": {"highest_filled": -5.11, "lowest_empty": -3.32}}, "dipole_e_Å": -0.01}, "the free molecule": {"bonded_neighbours_Å": {"As81": "H83 1.52, H84 1.52, H82 1.52"}, "loewdin_charges_e": {"As81": 0.09, "mean of all atoms": 0.04}, "homo_lumo_gap_eV": {"r²SCAN+rVV10": 6.8, "HSE06-D3(BJ)": 6.86}}, "the bound molecule": {"bonded_neighbours_Å": {"H77": "Ge53 1.54", "H80": "Ge56 1.54", "As81": "H83 1.52, H84 1.52, H82 1.52"}, "loewdin_charges_e": {"H77": -0.03, "H80": -0.03, "As81": 0.08, "mean of all atoms": 0.03}, "gap_eV": {"r²SCAN+rVV10": 1.39, "HSE06-D3(BJ)": 1.79}, "dipole_e_Å": 0.02}}, "vibrations": {"method": "r²SCAN+rVV10, harmonic, with imaginary wavenumbers written as negative", "moving_atoms": "H3As", "zero_point_energy_less_the_reactants_eV": 0.03, "wavenumbers_per_cm": [2200, 2190, 2175, 1010, 1009, 917, 186, 144, 136, 39, 35, 30]}, "positions_Å": "Ge53 -0.55 6.20 15.26; Ge56 3.37 2.27 15.26; H77 -0.22 5.83 16.71; H80 3.00 2.59 16.71; As81 2.66 5.42 17.50; H82 2.29 6.51 18.49; H83 1.66 4.46 18.10; H84 3.77 4.90 18.40"}, "reactions": [{"sort": "exchange of its H with the face's Ge–H", "equation": "Ge–H* + AsH₃ → Ge–AsH₂* + H₂", "reacting_bonds": {"where_the_path's_search_began": "at a GeH bonded to three Ge, with that group's own hydrogen", "bonds_to_form": ["H74–H82", "As81–Ge50"], "bonds_to_break": ["Ge50–H74", "As81–H82"]}, "outcome": "One saddle was found on the path.", "doubts": ["Some of these results are doubtful; see the notes after them."], "clusters": "A value “on a cluster” is the slab's in ωB97M-V, plus the named method's less ωB97M-V's on H13AsGe4, which is cut from each structure around the reacting atoms, with H on its 8 cut bonds. A gas is its own cluster. Those runs are the DFT code's, all-electron and scalar-relativistic, with the functionals in x2c-TZVPPall with added diffuse functions, and with no counterpoise correction. CCSD(T) is on restricted Hartree–Fock orbitals, with a frozen core and frozen natural orbitals, in x2c-TZVPPall, and MP2 adds the step to x2c-QZVPPall with diffuse functions, without extrapolating. Whatever the cluster leaves out, such as most of a molecule's binding by dispersion, stays the hybrid's. As a test of the cut, the change from r²SCAN+rVV10 to ωB97M-V in the barrier differs by 0.08 eV between cluster and slab, or 4% of that value.", "values": [{"quantity": "barrier, from the bound molecule to the highest saddle", "eV": {"r²SCAN+rVV10": 1.86, "HSE06-D3(BJ)": 1.98, "optB88-vdW": 1.64, "rev-vdW-DF2": 1.61, "ωB97M-V": 2.4}, "agreement": "The slab's 5 methods with dispersion span 0.79 eV, or 42% of r²SCAN+rVV10's value."}, {"quantity": "energy of the highest saddle, from the reactants apart", "eV": {"r²SCAN+rVV10": 1.63, "CCSD(T) on a cluster": 2.01, "HSE06-D3(BJ)": 1.62, "optB88-vdW": 1.38, "rev-vdW-DF2": 1.42, "ωB97M-V": 2.1}, "agreement": "The slab's 5 methods with dispersion agree on the sign, and span 0.72 eV, or 44% of r²SCAN+rVV10's value."}, {"quantity": "reaction energy with all the products on the surface, from the reactants apart", "eV": {"r²SCAN+rVV10": -0.55, "CCSD(T) on a cluster": -0.57, "HSE06-D3(BJ)": -0.68, "optB88-vdW": -0.67, "rev-vdW-DF2": -0.58, "ωB97M-V": -0.53}, "agreement": "The slab's 5 methods with dispersion agree on the sign, and span 0.15 eV, or 27% of r²SCAN+rVV10's value."}, {"quantity": "reaction energy with the by-product in the gas, from the reactants apart", "eV": {"r²SCAN+rVV10": -0.51, "CCSD(T) on a cluster": -0.5, "HSE06-D3(BJ)": -0.61, "optB88-vdW": -0.62, "rev-vdW-DF2": -0.56, "ωB97M-V": -0.45}, "agreement": "The slab's 5 methods with dispersion agree on the sign, and span 0.17 eV, or 33% of r²SCAN+rVV10's value."}, {"quantity": "desorption energy of the by-product, which includes the surface's relaxation afterwards, with no barrier searched for", "eV": {"r²SCAN+rVV10": 0.04, "CCSD(T) on a cluster": 0.08, "HSE06-D3(BJ)": 0.07, "optB88-vdW": 0.05, "rev-vdW-DF2": 0.02, "ωB97M-V": 0.08}, "agreement": "The slab's 5 methods with dispersion agree on the sign, and span 0.06 eV, about a value near zero."}], "states": [{"state": "the path's start", "is": "a minimum", "energy_eV": -0.16, "lengths_Å": {"H74–H82": 2.81, "As81–Ge50": 4.53, "Ge50–H74": 1.54, "As81–H82": 1.52}, "bonded_neighbours_Å": {"Ge50": "H74 1.54, Ge47 2.45, Ge42 2.45, Ge53 2.50", "H74": "Ge50 1.54", "As81": "H83 1.52, H82 1.52, H84 1.52", "H82": "As81 1.52"}, "loewdin_charges_e": {"Ge50": 0.09, "H74": -0.02, "As81": 0.1, "H82": 0.0, "mean of all atoms": 0.03}, "gap_eV": {"r²SCAN+rVV10": 1.39, "HSE06-D3(BJ)": 1.79}, "dipole_e_Å": 0.0}, {"state": "the saddle", "is": "a saddle", "energy_eV": 1.63, "lengths_Å": {"H74–H82": 0.89, "As81–Ge50": 3.04, "Ge50–H74": 1.94, "As81–H82": 1.9}, "angles_deg": {"Ge50–H74–H82": 136, "As81–H82–H74": 111, "H74–Ge50–As81": 51, "H82–As81–Ge50": 60}, "imaginary_wavenumber_per_cm": 691, "bonded_neighbours_Å": {"Ge50": "H74 1.94, Ge42 2.46, Ge47 2.48, Ge53 2.50, As81 3.04", "H74": "H82 0.89, Ge50 1.94", "As81": "H83 1.52, H84 1.55, H82 1.90, Ge50 3.04", "H82": "H74 0.89, As81 1.90"}, "loewdin_charges_e": {"Ge50": 0.07, "H74": -0.01, "As81": 0.03, "H82": 0.07, "mean of all atoms": 0.03}, "gap_eV": {"r²SCAN+rVV10": 1.25, "HSE06-D3(BJ)": 1.63}, "dipole_e_Å": -0.08}, {"state": "the path's end", "is": "a minimum", "energy_eV": -0.55, "lengths_Å": {"H74–H82": 0.74, "As81–Ge50": 2.45, "Ge50–H74": 3.77, "As81–H82": 3.14}, "bonded_neighbours_Å": {"Ge50": "As81 2.45, Ge42 2.45, Ge47 2.46, Ge53 2.50", "H74": "H82 0.74", "As81": "H83 1.52, H84 1.52, Ge50 2.45", "H82": "H74 0.74"}, "loewdin_charges_e": {"Ge50": 0.08, "H74": 0.01, "As81": 0.04, "H82": 0.05, "mean of all atoms": 0.03}, "gap_eV": {"r²SCAN+rVV10": 1.39, "HSE06-D3(BJ)": 1.79}, "dipole_e_Å": -0.02}, {"state": "the surface after the step", "is": "a minimum", "lengths_Å": {"As81–Ge50": 2.44}, "bonded_neighbours_Å": {"Ge50": "As81 2.44, Ge47 2.45, Ge42 2.45, Ge53 2.50", "As81": "H84 1.52, H83 1.52, Ge50 2.44"}, "loewdin_charges_e": {"Ge50": 0.08, "As81": 0.04, "mean of all atoms": 0.03}, "gap_eV": {"r²SCAN+rVV10": 1.39, "HSE06-D3(BJ)": 1.79}, "band_edges_from_the_vacuum_eV": {"r²SCAN+rVV10": {"highest_filled": -4.95, "lowest_empty": -3.56}, "HSE06-D3(BJ)": {"highest_filled": -5.13, "lowest_empty": -3.35}}, "dipole_e_Å": -0.03}, {"state": "the leaving gas", "is": "a molecule of H₂", "lengths_Å": {"H74–H82": 0.74}, "bonded_neighbours_Å": {"H74": "H82 0.74", "H82": "H74 0.74"}, "loewdin_charges_e": {"H74": 0.04, "H82": 0.04, "mean of all atoms": 0.04}, "homo_lumo_gap_eV": {"r²SCAN+rVV10": 10.91, "HSE06-D3(BJ)": 11.48}}], "vibrations_at_its_top": {"method": "r²SCAN+rVV10, harmonic, with imaginary wavenumbers written as negative", "moving_atoms": "H4AsGe", "zero_point_energy_less_the_reactants_eV": -0.03, "wavenumbers_per_cm": [2203, 2188, 2024, 1142, 1016, 930, 783, 708, 615, 340, 204, 188, 151, 143, 76, 48, 22, -695]}, "positions_Å": {"the saddle": "Ge42 7.14 6.99 13.98; Ge47 9.97 9.81 14.02; Ge50 9.01 7.92 15.30; Ge53 10.80 6.18 15.26; H74 9.23 8.81 17.00; As81 7.86 7.15 18.00; H82 9.06 8.62 17.86; H83 6.90 8.27 17.61; H84 6.80 6.51 18.93", "the surface after the step": "Ge42 7.15 6.99 14.00; Ge47 9.98 9.81 14.00; Ge50 9.01 7.96 15.27; Ge53 10.78 6.19 15.26; As81 8.53 8.62 17.57; H83 7.24 9.32 17.16; H84 7.78 7.32 17.85"}, "notes_on_the_results": {"doubts": ["Another proposed path, which might be lower, came to nothing in DFT. It reacted in another way first."]}}, {"sort": "scission of its As–H bond", "equation": "AsH₃ → AsH₂* + H*", "reacting_bonds": {"where_the_path's_search_began": "with the molecule's As brought to a GeH bonded to three Ge, and its H to a Ge atom bonded to four Ge, across the bond between those", "bonds_to_form": ["As81–Ge53", "H83–Ge46"], "bonds_to_break": ["As81–H83"], "bonds_free_to_break_or_stay": ["Ge53–Ge46"]}, "outcome": "One saddle was found on the path.", "values": [{"quantity": "barrier, from the bound molecule to the highest saddle", "eV": {"r²SCAN+rVV10": 1.98, "HSE06-D3(BJ)": 2.02, "optB88-vdW": 1.87, "rev-vdW-DF2": 1.83, "ωB97M-V": 2.44}, "agreement": "The slab's 5 methods with dispersion span 0.61 eV, or 31% of r²SCAN+rVV10's value."}, {"quantity": "energy of the highest saddle, from the reactants apart", "eV": {"r²SCAN+rVV10": 1.76, "HSE06-D3(BJ)": 1.66, "optB88-vdW": 1.61, "rev-vdW-DF2": 1.64, "ωB97M-V": 2.13}, "agreement": "The slab's 5 methods with dispersion agree on the sign, and span 0.52 eV, or 30% of r²SCAN+rVV10's value."}, {"quantity": "reaction energy with all the products on the surface, from the reactants apart", "eV": {"r²SCAN+rVV10": 0.34, "HSE06-D3(BJ)": 0.24, "optB88-vdW": 0.31, "rev-vdW-DF2": 0.38, "ωB97M-V": 0.31}, "agreement": "The slab's 5 methods with dispersion agree on the sign, and span 0.14 eV, or 41% of r²SCAN+rVV10's value."}], "notes": ["HSE06-D3(BJ)'s values are less sure, since the program warned of the saddle (dispersion reference change)."], "states": [{"state": "the saddle", "is": "a saddle", "energy_eV": 1.76, "lengths_Å": {"As81–Ge53": 2.48, "H83–Ge46": 2.08, "As81–H83": 1.6, "Ge53–Ge46": 3.16}, "angles_deg": {"H83–As81–Ge53": 91, "Ge46–Ge53–As81": 69, "As81–H83–Ge46": 123, "Ge53–Ge46–H83": 65}, "imaginary_wavenumber_per_cm": 764, "bonded_neighbours_Å": {"Ge46": "Ge54 2.46, Ge33 2.48, Ge38 2.48", "Ge53": "H77 1.56, Ge45 2.46, Ge50 2.49, As81 2.48", "As81": "H84 1.50, H82 1.55, H83 1.60, Ge53 2.48", "H83": "As81 1.60"}, "loewdin_charges_e": {"Ge46": -0.15, "Ge53": 0.11, "As81": 0.31, "H83": 0.05, "mean of all atoms": 0.03}, "gap_eV": {"r²SCAN+rVV10": 1.24, "HSE06-D3(BJ)": 1.59}, "dipole_e_Å": 0.22}, {"state": "the path's end", "is": "a minimum", "energy_eV": 0.34, "lengths_Å": {"As81–Ge53": 2.44, "H83–Ge46": 1.53, "As81–H83": 2.73, "Ge53–Ge46": 3.78}, "bonded_neighbours_Å": {"Ge46": "H83 1.53, Ge54 2.43, Ge38 2.43, Ge33 2.44", "Ge53": "H77 1.55, As81 2.44, Ge50 2.47, Ge45 2.50", "As81": "H84 1.52, H82 1.52, Ge53 2.44", "H83": "Ge46 1.53"}, "loewdin_charges_e": {"Ge46": 0.07, "Ge53": 0.15, "As81": 0.04, "H83": -0.06, "mean of all atoms": 0.03}, "gap_eV": {"r²SCAN+rVV10": 1.44, "HSE06-D3(BJ)": 1.84}, "dipole_e_Å": 0.0}]}], "rates": {"about": "Rates are by transition-state theory, from each named method's energies on r²SCAN+rVV10's structures, with a value for each temperature. The spread is the range of the methods' logarithms. rev-vdW-DF2 and optB88-vdW are close kin, so their agreement shows little. Gases are ideal, with their translation, rigid rotation, symmetry number and spin. Calculated vibrations are r²SCAN+rVV10's harmonic ones, of the whole molecule and of the surface's light atoms that it engages. A small imaginary one counts as real, and any under 50 cm⁻¹ is raised to that. Estimated vibrations come from a rule of ours, which turns a gas's rigid motions into soft vibrations and is fitted to calculated ones, so their prefactors are only typical ones. On 919 calculated states, most of them outside that fit, it misses the free energy's thermal part by 12% on average (about 13-fold in a rate at 280 °C), and by far more with bulky ligands, so it's shifted to match a like calculated state where there is one. Every site is taken to cover 0.2 nm², to match the calculated one, to ignore its neighbours and to trap each molecule that strikes it while it's empty. Desorption follows from that by detailed balance. “At once” marks a constant over kT/h, about 10¹³ s⁻¹, where this theory fails and no spread is given. A reaction's rate is how fast an unreacted site is converted for good, if that were its only reaction. A product can fall back until its by-product leaves, or until a further step uses it up, which is assumed to take a second. Only the time that a site spends unreacted is counted, so a rate can exceed that step's. The rate includes the wait for a molecule, so it can't exceed the collisions, and methods that all reach that limit may still differ on the barrier. Tunnelling, other conformers and a weakly bound molecule's free gliding are left out, so the spread isn't the whole error. These are single steps on an ideal face, and not rates of growth.", "celsius": [150, 250, 350, 450], "gas_pressure_Pa": 10, "log10_collisions_with_a_site_per_second": [4.5, 4.4, 4.4, 4.3], "the_whole_molecule": {"vibrations": "calculated", "entropy_of_adsorption_J_per_mol_K_at_250_C_and_1_bar": -119, "desorption": {"log10_rate_constant_per_second": {"r²SCAN+rVV10": ["at once", "at once", "at once", "at once"], "rev-vdW-DF2": ["at once", "at once", "at once", "at once"], "optB88-vdW": [12.7, 13.0, "at once", "at once"], "HSE06-D3(BJ)": [11.4, 12.0, 12.4, 12.6], "ωB97M-V": [12.1, 12.5, 12.8, 13.0]}}, "log10_share_of_sites_taken_if_it_did_not_react": {"r²SCAN+rVV10": [-8.6, -8.9, -9.1, -9.2], "rev-vdW-DF2": [-9.0, -9.3, -9.4, -9.5], "optB88-vdW": [-8.2, -8.6, -8.9, -9.0], "HSE06-D3(BJ)": [-7.0, -7.6, -8.0, -8.3], "ωB97M-V": [-7.6, -8.1, -8.4, -8.7], "spread": [2.0, 1.7, 1.4, 1.2]}}, "reactions": [{"equation": "Ge–H* + AsH₃ → Ge–AsH₂* + H₂", "vibrations": "calculated", "over_its_transition_state_from_the_bound_molecule": {"log10_prefactor_per_second_at_250_C": 12.2, "arrhenius_activation_energy_eV_at_250_C": {"r²SCAN+rVV10": 1.8, "rev-vdW-DF2": 1.55, "optB88-vdW": 1.58, "HSE06-D3(BJ)": 1.92, "ωB97M-V": 2.34}, "log10_rate_constant_per_second": {"r²SCAN+rVV10": [-9.2, -5.1, -2.3, -0.3], "rev-vdW-DF2": [-6.3, -2.7, -0.3, 1.4], "optB88-vdW": [-6.6, -3.0, -0.5, 1.2], "HSE06-D3(BJ)": [-10.6, -6.3, -3.3, -1.1], "ωB97M-V": [-15.7, -10.4, -6.7, -4.1], "spread": [9.4, 7.7, 6.4, 5.5]}}, "log10_reverse_rate_constant_per_second": {"r²SCAN+rVV10": [-14.6, -9.7, -6.5, -4.1], "rev-vdW-DF2": [-12.5, -8.0, -5.0, -2.9], "optB88-vdW": [-13.0, -8.5, -5.4, -3.2], "HSE06-D3(BJ)": [-15.9, -10.8, -7.4, -4.9], "ωB97M-V": [-19.9, -14.0, -10.1, -7.2], "spread": [7.4, 6.0, 5.1, 4.3]}, "desorption_of_its_by_product": {"log10_rate_constant_per_second": {"r²SCAN+rVV10": ["at once", "at once", "at once", "at once"], "rev-vdW-DF2": ["at once", "at once", "at once", "at once"], "optB88-vdW": ["at once", "at once", "at once", 13.1], "HSE06-D3(BJ)": ["at once", "at once", 13.1, 13.0], "ωB97M-V": [12.9, 12.9, 12.9, 12.9]}}, "log10_chance_that_a_colliding_molecule_reacts_before_it_leaves": {"r²SCAN+rVV10": [-22.2, -18.4, -15.8, -13.9], "rev-vdW-DF2": [-19.7, -16.4, -14.1, -12.4], "optB88-vdW": [-19.2, -16.0, -13.8, -12.1], "HSE06-D3(BJ)": [-22.0, -18.3, -15.7, -13.8], "ωB97M-V": [-27.8, -22.9, -19.6, -17.1], "spread": [8.6, 6.9, 5.8, 5.0]}, "log10_rate_per_site_per_second_if_it_were_the_only_reaction": {"r²SCAN+rVV10": [-17.8, -14.0, -11.4, -9.5], "rev-vdW-DF2": [-15.3, -12.0, -9.7, -8.1], "optB88-vdW": [-14.8, -11.6, -9.4, -7.8], "HSE06-D3(BJ)": [-17.6, -13.9, -11.3, -9.4], "ωB97M-V": [-23.3, -18.5, -15.2, -12.8], "spread": [8.5, 6.9, 5.8, 5.0]}}, {"equation": "AsH₃ → AsH₂* + H*", "note": "By r²SCAN+rVV10 at 350 °C its product mostly falls back, so its rate rests on the assumed further step, and would be higher if that is quicker.", "vibrations": "calculated and estimated", "over_its_transition_state_from_the_bound_molecule": {"log10_prefactor_per_second_at_250_C": 11.9, "log10_rate_constant_per_second": {"r²SCAN+rVV10": [-11.0, -6.6, -3.7, -1.5], "rev-vdW-DF2": [-9.2, -5.2, -2.4, -0.4], "optB88-vdW": [-9.6, -5.5, -2.7, -0.7], "HSE06-D3(BJ)": [-11.5, -7.0, -4.0, -1.8], "ωB97M-V": [-16.4, -11.0, -7.3, -4.6], "spread": [7.2, 5.8, 4.9, 4.2]}}, "log10_rate_per_site_per_second_if_it_were_the_only_reaction": {"r²SCAN+rVV10": [-19.6, -15.9, -15.2, -14.8], "rev-vdW-DF2": [-18.2, -16.0, -15.5, -15.0], "optB88-vdW": [-17.8, -15.4, -14.9, -14.6], "HSE06-D3(BJ)": [-18.4, -15.0, -14.4, -14.1], "ωB97M-V": [-24.0, -19.1, -15.8, -14.6], "spread": [6.2, 4.1, 1.4, 0.9]}}]}, "run_times": ["placing of the adsorbate's starts, by geometry alone: 2 s on 4 vCPUs (AMD EPYC).", "relaxations with a learned potential, and not DFT, 2 runs (84 atoms): 2 to 13 s each on one shared H100.", "anneals by molecular dynamics, and relaxations with a learned potential, and not DFT, 3 runs (82 to 84 atoms): 17 to 57 s each on one shared H100.", "search for poses with the learned potential PET-MAD-S 1.6.0 and D3 (84 atoms): 642 s on 16 vCPUs (AMD EPYC).", "r²SCAN+rVV10 relaxation, with the learned potential PET-MAD choosing the steps, 12 runs (80 to 84 atoms): 53 to 133 s each on 16 vCPUs (AMD EPYC, Intel Xeon).", "r²SCAN+rVV10 single point, with a search for lower electronic states, 13 runs (80 to 84 atoms): 96 to 572 s each on 16 vCPUs (AMD EPYC, Intel Xeon).", "r²SCAN+rVV10 relaxation of a molecule in the DFT code, with the learned potential PET-MAD choosing the steps, 2 runs (2 to 4 atoms): 16 to 185 s each on 8 vCPUs (AMD EPYC, Intel Xeon).", "r²SCAN+rVV10 single point of a molecule in the DFT code, with a search for lower electronic states, 2 runs (2 to 4 atoms): 19 to 82 s each on 8 vCPUs (AMD EPYC, Intel Xeon).", "search for the step's paths with the learned potential PET-MAD and D3(BJ), 2 runs (84 atoms): 1,944 to 3,922 s each on 16 vCPUs (AMD EPYC, Intel Xeon).", "first guesses at the step's saddles with the learned potential PET-MAD and D3(BJ), 2 runs (84 atoms): 273 to 305 s each on 16 vCPUs (AMD EPYC).", "searches for saddles and their ends with a learned potential, and not DFT, 6 runs (84 atoms): 36 to 247 s each on one shared H100.", "turning groups about their bonds, with no energies, 2 runs: 2 s each on 4 vCPUs (Intel Xeon).", "checks of the proposed structures with the learned potential PET-MAD and D3(BJ), 2 runs (84 atoms): 44 to 97 s each on 8 vCPUs (AMD EPYC).", "r²SCAN+rVV10 search for saddles and their ends in the DFT code, with the learned potential PET-MAD choosing the steps, 2 runs (84 atoms): 997 to 6,153 s each on 32 vCPUs (AMD EPYC, Intel Xeon).", "rev-vdW-DF2 single point of a molecule in the DFT code, with a search for lower electronic states, 2 runs (2 to 4 atoms): 12 to 46 s each on 8 vCPUs (AMD EPYC, Intel Xeon).", "optB88-vdW single point of a molecule in the DFT code, with a search for lower electronic states, 2 runs (2 to 4 atoms): 25 to 43 s each on 8 vCPUs (Intel Xeon).", "HSE06-D3(BJ) single point of a molecule in the DFT code, with a search for lower electronic states, 2 runs (2 to 4 atoms): 11 to 48 s each on 8 vCPUs (AMD EPYC, Intel Xeon).", "ωB97M-V single point of a molecule in the DFT code, with a search for lower electronic states, 2 runs (2 to 4 atoms): 24 to 79 s each on 8 vCPUs (AMD EPYC, Intel Xeon).", "rev-vdW-DF2 single point, with a search for lower electronic states, 2 runs (80 to 84 atoms): 87 to 128 s each on 16 vCPUs (AMD EPYC, Intel Xeon).", "optB88-vdW single point, with a search for lower electronic states, 2 runs (80 to 84 atoms): 81 to 117 s each on 16 vCPUs (AMD EPYC).", "HSE06-D3(BJ) single point, with a search for lower electronic states, 2 runs (80 to 84 atoms): 822 to 2,043 s each on 16 vCPUs (Intel Xeon).", "ωB97M-V single point, with a search for lower electronic states, 2 runs (80 to 84 atoms): 2,312 to 3,086 s each on 16 vCPUs (AMD EPYC).", "rev-vdW-DF2 single points on 4 structures in the DFT code, with a search for lower electronic states (84 atoms): 1,146 s on 16 vCPUs (Intel Xeon).", "optB88-vdW single points on 4 structures in the DFT code, with a search for lower electronic states (84 atoms): 647 s on 16 vCPUs (AMD EPYC).", "HSE06-D3(BJ) single points on 4 structures in the DFT code, with a search for lower electronic states (84 atoms): 2,386 s on 16 vCPUs (AMD EPYC).", "a run of the DFT code that needed more memory (84 atoms): 20,881 s on 16 vCPUs (Intel Xeon).", "ωB97M-V single points on 4 structures in the DFT code, with a search for lower electronic states (84 atoms): 13,109 s on 32 vCPUs (Intel Xeon).", "rev-vdW-DF2 single points on 3 structures in the DFT code, with a search for lower electronic states (84 atoms): 492 s on 16 vCPUs (Intel Xeon).", "optB88-vdW single points on 3 structures in the DFT code, with a search for lower electronic states (84 atoms): 434 s on 16 vCPUs (AMD EPYC).", "HSE06-D3(BJ) single points on 3 structures in the DFT code, with a search for lower electronic states (84 atoms): 2,624 s on 16 vCPUs (AMD EPYC).", "ωB97M-V single points on 3 structures in the DFT code, with a search for lower electronic states (84 atoms): 9,243 s on 16 vCPUs (Intel Xeon).", "r²SCAN+rVV10 force constants by finite differences in the DFT code, 8 runs (80 to 84 atoms): 267 to 1,494 s each on 16 vCPUs (AMD EPYC, Intel Xeon).", "r²SCAN+rVV10 force constants by finite differences in the DFT code, 2 runs (2 to 4 atoms): 69 to 244 s each on 8 vCPUs (Intel Xeon).", "single points of a molecule or a capped cluster in HSE06-D3(BJ), ωB97M-V, r²SCAN+rVV10, in a triple-zeta basis, in the DFT code, 7 runs (2 to 18 atoms): 10 to 56 s each on 8 vCPUs (AMD EPYC, Intel Xeon).", "CCSD(T) of a molecule or a capped cluster in a triple-zeta basis, with MP2 in a quadruple-zeta one, in the DFT code, 5 runs (14 to 18 atoms): 71 to 307 s each on 16 vCPUs (AMD EPYC, Intel Xeon).", "CCSD(T) of a molecule or a capped cluster in a triple-zeta basis, with MP2 in a quadruple-zeta one, in the DFT code, 2 runs (2 to 4 atoms): 3 to 4 s each on 8 vCPUs (AMD EPYC)."]}